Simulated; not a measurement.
{"formula": "Sr2ZrTiO6", "space_group": "I4/m", "property": "band gap", "method": {"name": "HSE06, without phonons or spin–orbit coupling, but for the values that name the coupling", "program": "dft"}, "notes": ["HSE06's band edges were sought on its k-mesh, at points where the ground state's bands lie at or near their edges, and where its own levels pointed to a narrower gap. So a place that symmetry doesn't fix is usually taken from those bands, and is only rough.", "Coordinates of k are in the reciprocal axes of the conventional cell."], "structure": {"cell": {"a": 5.642, "c": 8.105}, "sites": [["Sr", "4d", 0, 0.5, 0.25], ["Zr", "2a", 0, 0, 0], ["Ti", "2b", 0, 0, 0.5], ["O", "4e", 0, 0, 0.2571], ["O", "8h", 0.2148, 0.3005, 0]], "relaxed_in": "r²SCAN", "starting_structure": "a calculated one from the Materials Project"}, "values": {"band_gap_eV": 4.2, "gap_type": "indirect", "valence_top_at": "near k = (0.28, 0.28, 0)", "conduction_bottom_at": "Γ", "least_direct_gap_eV": 4.24, "least_direct_gap_at": "near k = (0.08, 0.08, 0)", "band_gap_with_spin_orbit_eV": 4.19}, "ground_state": {"method": "r²SCAN", "program": "dft", "energy_above_hull_meV_per_atom": 14, "band_gap_eV": 3.11, "magnetic_order": "none"}, "notes_on_the_results": {"notes": ["The gap with spin–orbit coupling is HSE06's, less the 0.01 eV that the coupling takes from the gap in r²SCAN on this structure."], "on_the_method": {"known_error": "In our tests on 35 oxides of early transition metals to which it gave over 4 eV, HSE06's gap was always wider than the measured one, mostly an edge of absorption, by 1.0 eV on average."}}, "run_times": {"this_property": ["HSE06 single point with band energies (10 atoms, 4×4×4 k-mesh, bands at 4 k-points): 14 s on 16 vCPUs (AMD EPYC).", "r²SCAN+SOC single point with band energies (10 atoms, 4×4×4 k-mesh, with a search for the band edges over many further k-points): 8 s on 16 vCPUs (AMD EPYC).", "Together these used 5.9 vCPU-minutes.", "Of these, the runs added for a study of the band edges with spin–orbit coupling (methods run: r²SCAN+SOC) used 2.1 vCPU-minutes.", "A calculation may also rest on runs that weren't added for it."]}}